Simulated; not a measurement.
{"formula": "NaBF4", "space_group": "Cmcm", "property": "relaxed structure and ground state", "method": {"name": "LDA", "program": "dft", "in_general": "The crystal is relaxed with density functional theory in a plane-wave PAW code, using LDA, the local density approximation, with spin. DFT starts from a learned potential's guess (PET-MAD or PET-OMat) where that lies near the starting structure, and from the starting structure too where the guess goes far. A few collinear magnetic orders are tried wherever a moment survives, and the relaxation keeps the starting symmetry unless such an order lowers it. All this is at 0 K, for perfectly ordered crystals, without zero-point energy, spin–orbit coupling, a Hubbard U or long-range dispersion forces.", "caveats": ["Its PAW files were made for PBE, and in tests two programs' LDA formation energies typically differed by 0.01 eV per atom, and by 0.02 in oxides."]}, "structure": {"cell": {"a": 6.614, "b": 5.927, "c": 6.637}, "sites": [["Na", "4c", 0, 0.1466, 0.25], ["B", "4c", 0, 0.649, 0.25], ["F", "8f", 0, 0.2125, 0.58], ["F", "8g", 0.1709, 0.5115, 0.25]], "relaxed_in": "LDA", "starting_structure": "a measured one from the Crystallography Open Database", "before_relaxation": {"space_group": "Cmcm", "cell": {"a": 6.837, "b": 6.262, "c": 6.792}, "sites": [["Na", "4c", 0, 0.1552, 0.25], ["B", "4c", 0, 0.6608, 0.25], ["F", "8f", 0, 0.208, 0.5846], ["F", "8g", 0.1644, 0.5312, 0.25]]}}, "values": {"volume_Å3_per_atom": 10.84, "density_g_per_cm3": 2.8, "formation_energy_eV_per_atom": -3.16, "band_gap_eV": 8.17, "least_direct_gap_eV": 8.48, "magnetic_order": "none"}, "measured": ["Measured at an unlisted temperature: a = 6.837 Å, b = 6.262 Å and c = 6.792 Å (Brunton, Acta Crystallographica B, 1968; COD 9007507). The relaxed volume is 10.5% smaller. In the measured cell, the relaxed fractional coordinates put every atom within 0.14 Å of its measured place."], "notes_on_the_results": {"notes": ["Relaxed NaBF₄: space group Cmcm, 12 atoms in the primitive cell, 10.84 Å³ per atom, 2.80 g/cm³", "Neighbours: Na has 8 F at 2.23 to 2.44 Å. B has 4 F at 1.39 Å. F1 has 1 B at 1.39 Å and 2 Na at 2.23 and 2.41 Å. F2 has 1 B at 1.39 Å and 2 Na at 2.32 and 2.44 Å. The shortest Na–Na distance is 3.75 Å.", "Formation energy: −3.160 eV per atom, from bcc Na (space group Im-3m), α-rhombohedral B (space group R-3m) and F₂ molecules.", "Magnetism: no moments survive from a start with parallel spins.", "Band gap (LDA): 8.17 eV, indirect, from the zone-boundary point k = (1, 0, 0) to Γ. The least direct gap is 8.48 eV, at Γ. Here k is in the reciprocal axes of the conventional cell."]}, "run_times": {"this_calculation": ["LDA single point, 2 runs (12 atoms): 6 s (294 k-points) and 7 s (72 k-points, spin-polarised) on 4 vCPUs.", "LDA relaxation (12 atoms, 72 k-points, 6 steps): 6 s on 4 vCPUs (AMD EPYC).", "LDA single point with band energies, 2 runs (12 atoms, 72 k-points): 5 s (bands at 16 k-points) and 8 s (bands at 101 k-points) on 4 vCPUs (Intel Xeon).", "Together these used 2.1 vCPU-minutes."]}}